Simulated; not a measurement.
{"formula": "Al2WO6", "space_group": "P-31m", "property": "orbital make-up of the electronic states", "method": {"name": "r²SCAN, with Löwdin's projections of the states", "program": "our DFT code", "known_error": "In our tests on 61 crystals, our DFT code and VASP agreed within 0.05 eV on a centre and 1 point on a share nine times in ten, but another choice of orbitals often changes a share by 10 to 60% of itself, and typically moves a centre by 0.1 eV, or by 0.3 for an early metal's d and 0.7 for a metal's p."}, "notes": ["Our DFT code projects the states on free atoms' orbitals, made orthogonal by Löwdin's method, and our own script averages over energy, so counts and shares are approximate.", "A shell's centre is the mean energy of the middle 80% of its filled states, over all its element's atoms, and its marks are the means around their 10% and 90% points. Its count includes its share of the bonds, so a formally empty shell has one too.", "What a shell has below the lowest energy that is counted, as in the 2s bands of N, O and F, is left out, so its count can be short.", "Energies are from the valence-band top, and states are counted down to −12 eV. A shell may have gaps between its marks, so its centre is a mean and needn't be a level. Weight in a distant band can pull a mark far out, and the centre too.", "The shares of the highest filled and the lowest empty state are means over any states that are degenerate with them. Those within 0.3 eV can differ, since a flatter band nearby can outweigh that state.", "The rest of the states lies in shells that aren't named, such as most elements' outer s, or in no orbital, as between the atoms. Most metals' empty p shells aren't projected on, so their neighbours' counts and shares take in part of that weight.", "These states are calculated without spin–orbit coupling, which would split W 5d.", "The remaining notes are on the crystal's structure and ground state.", "The gap in r²SCAN is typically 20 to 30% too narrow, by our tests."], "values": {"filled_shells": {"Al 3p": {"electrons_per_atom": 0.6, "centre_eV": -4.44, "lower_mark_eV": -6.6, "upper_mark_eV": -2.0}, "W 5d": {"electrons_per_atom": 3.0, "centre_eV": -4.71, "lower_mark_eV": -6.8, "upper_mark_eV": -1.7}, "O 2p": {"electrons_per_atom": 5.0, "centre_eV": -3.02, "lower_mark_eV": -6.1, "upper_mark_eV": -0.7}}, "shares_within_0.3_eV_of_the_valence_band_top_percent": {"O 2p": 97, "W 5d": 1, "the rest": 1}, "shares_within_0.3_eV_of_the_conduction_band_bottom_percent": {"W 5d": 70, "O 2p": 22, "Al 3p": 4, "the rest": 5}, "shares_of_the_highest_filled_state_percent": {"O 2p": 99, "the rest": 1}, "shares_of_the_lowest_empty_state_percent": {"W 5d": 73, "O 2p": 17, "Al 3p": 5, "the rest": 5}}, "structure": {"cell": {"a": 4.755, "c": 4.274}, "sites": [["Al", "2c", "1/3", "2/3", 0], ["W", "1b", 0, 0, 0.5], ["O", "6k", 0.331, 0, 0.2405]], "relaxed_in": "r²SCAN", "starting_structure": "a calculated one, made by putting other elements into a structure from the Materials Project or the Crystallography Open Database and relaxing it with the learned potential PET-OMat"}, "ground_state": {"method": "r²SCAN", "program": "our DFT code", "energy_above_hull_meV_per_atom": 35, "magnetic_order": "none"}, "notes_on_the_results": {"notes": ["The remaining notes are on the crystal's structure and ground state.", "Another structure of this formula, one from Alexandria in space group P4_2/mnm, lies 22 meV per atom below the crystal."]}, "run_times": {"this_property": ["Our DFT code, r²SCAN single point with density of states (9 atoms, 6×6×6 k-mesh, 2,548-point k-mesh for the density of states): 6 s on 16 vCPUs (AMD EPYC)."]}}